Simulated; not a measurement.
{"material": "amorphous SiO₂/largely crystalline HfO₂ with an oxide layer of Sr, at 10.9×10¹⁴ cations/cm²", "family": "thinner and thicker dipole layers between amorphous silica and largely crystalline hafnia", "design": {"dopant": "Sr", "codopant": null, "share": 50, "cations": 12}, "added_cations_1e14_per_cm2": {"Sr": 10.88}, "method": "Learned potentials made this structure. NEP89 quenched the two films, and PET-MAD relaxed them, and then, with every mass set to 25 u, melted the middle of the stack at 5000 K, held it at 3200 K for 4.5 ps, cooled it to 1400 K in 9 ps and then to 100 K, and relaxed it. r²SCAN at 500 eV (PAW, Γ point, dipole correction) then relaxed it for up to 12 steps, towards 0.12 eV/Å. Atoms tagged 0 stayed where the potentials put them, and those tagged 2 moved as one body. The undoped stacks' and crystalline oxides' values were calculated beforehand in the DFT code, with the same PAW files. A threshold shift is the vacuum step of a blank, which is the same stack with a layer of HfO₂, less this stack's. The blank's layer has as many cations as this one. What HSE06 adds to the blank is taken from a blank with eight. No cell was tested for whether bonds still join the silica to the hafnia.", "check_against_measurements": "At this dose the method failed its check. With La, Al and Y, mean shifts from the blank were 0.37 V off, where predicting no shift gives 0.29, though the three came out in the measured order. From the stack with no layer, which wasn't the check's zero, they were 0.20 V off. The measured values were interpolated or scaled from other doses, and the other elements and quantities are unchecked at this one. Measured with Sr alone, in other stacks: the most negative of five caps of unknown dose (Kirsch et al., Applied Physics Letters, 2008), whose shifts were 0.25 to 0.6 V in size (Sivasubramani et al., VLSI Symposium 2007).", "limits": "There is no silicon channel, gate metal or fixed charge, and the layer was put at the interface by hand. The potentials have no explicit long-range electrostatics. PET-MAD's energies favour large dipoles more than r²SCAN's do, so it probably exaggerates differences between layers. The slab's free faces can set its gap. The melt's height is fixed by an assumed volume for each oxide, which the added thickness mostly repeats.", "note": "This is one small glass. Its step scatters from glass to glass by 0.6 to 1.2 V, depending on the layer, so only the mean of many is a prediction. A state's shares are as the DFT code divides it among the atoms, and another division would give other shares.", "zero_of_the_shifts": "The blank only adds HfO₂ to HfO₂, which should shift nothing, yet its vacuum step lies 0.41 ± 0.05 V from that of the stack with no layer, for an unknown cause. So the zero of these shifts is unsure by about that much, and those from the blank were mostly more negative than the measured ones.", "threshold_shift_of_all_cells_V": {"mean": -1.608, "standard_error": 0.092, "cells": 128, "mean_from_the_stack_with_no_layer": -1.198}, "r2SCAN": {"vacuum_step_hafnia_less_silica_eV": 0.098, "slab_gap_eV": 3.794, "highest_filled_state_shares": {"O": 0.95, "Si": 0.0, "Hf": 0.03, "Sr": 0.02}, "lowest_empty_state_shares": {"O": 0.62, "Si": 0.12, "Hf": 0.01, "Sr": 0.26}, "threshold_shift_V": -1.455, "largest_force_left_eV_per_angstrom": 0.082, "dopants": {"Sr": {"effective_coordination_number": 5.12, "oxygen_bond_angstrom": 2.524, "share_of_its_oxygens_on_Si": 0.58, "share_of_its_oxygens_on_Hf": 0.47}}, "Si_O_Si_bridges": 40, "oxygens_on_one_Si": 16, "O_O_bonds": 0}, "structure_from_the_learned_potentials": {"cell_angstrom": [10.5, 10.5, 30.0], "elements": "O Si O Si O O O Si Si Si Si O O O O O O O Si O O O O O O O O Si Si O O O Si Si Si Si O O O O O Si O Si Si O O Si O O O Si Si Si O O Si O O O O O O O O O O Si Si O O Si O O O O Hf O Hf O Hf O O O O O O O Hf O O O O Hf O Hf Hf Hf Hf Hf O O O O O O O O Hf Hf O O O O O O O O Hf Hf O O Hf O Hf O O Hf O Hf O Hf O O Hf O Hf O Hf Hf O Hf O O O Sr Sr Sr O Sr O O Sr Sr O Sr Sr O O Sr O O O Sr Sr Sr O O", "tags": "111000110111011110001100110111010010110011110001111000000001000001000001122112111111121221121221221122221211112111222112122222222112112122121122111111111111111111111111", "positions_angstrom": [[5.244, 3.395, 11.725], [3.642, 9.712, 14.903], [6.255, 0.981, 11.364], [8.991, 2.382, 6.198], [5.299, 9.043, 7.097], [9.316, 6.219, 5.112], [5.218, 9.618, 15.468], [7.916, 0.788, 11.46], [4.609, 7.704, 7.68], [0.47, 4.876, 14.402], [5.337, 2.177, 10.696], [1.68, 0.38, 10.297], [9.418, 9.768, 7.46], [7.429, 8.29, 16.07], [6.883, 5.684, 9.474], [0.131, 5.978, 15.556], [4.298, 5.176, 9.382], [3.86, 3.095, 7.986], [1.38, 1.75, 6.557], [6.755, 5.609, 5.105], [7.427, 4.739, 12.204], [4.874, 7.627, 9.295], [10.026, 8.776, 5.111], [5.055, 3.831, 5.846], [5.299, 6.118, 11.533], [8.432, 1.377, 9.945], [8.08, 2.36, 7.552], [5.425, 6.191, 9.898], [8.442, 5.914, 12.735], [8.361, 2.33, 16.569], [10.437, 7.407, 7.31], [8.588, 1.666, 12.577], [5.292, 5.45, 5.778], [2.692, 6.386, 6.129], [2.763, 1.002, 9.352], [8.342, 5.941, 8.738], [1.932, 4.206, 9.568], [9.549, 5.263, 9.553], [0.071, 2.704, 6.471], [8.96, 0.892, 5.494], [1.823, 5.039, 13.514], [6.87, 9.78, 15.844], [9.83, 5.112, 13.112], [9.486, 8.578, 11.346], [9.948, 10.167, 5.962], [8.339, 5.241, 7.297], [8.464, 3.611, 5.279], [7.323, 1.659, 8.787], [8.297, 9.696, 11.409], [0.112, 8.8, 12.466], [3.183, 0.644, 14.28], [4.161, 2.634, 6.464], [5.199, 0.071, 7.612], [8.218, 5.172, 5.678], [0.951, 0.298, 5.959], [2.693, 2.35, 5.792], [10.4, 7.28, 5.679], [2.547, 5.174, 7.222], [3.906, 0.121, 8.591], [10.191, 8.575, 9.824], [8.208, 7.57, 8.579], [5.4, 6.366, 7.145], [3.919, 6.022, 5.095], [6.625, 0.3, 8.32], [1.715, 1.569, 8.121], [3.795, 1.805, 10.393], [4.995, 1.237, 6.486], [9.597, 8.398, 8.31], [3.162, 4.442, 8.55], [3.12, 7.67, 7.023], [1.366, 6.71, 5.278], [5.79, 4.783, 12.364], [5.545, 2.966, 21.327], [1.878, 9.836, 24.901], [1.879, 6.338, 24.905], [10.43, 8.29, 18.539], [6.576, 4.42, 20.486], [1.876, 2.835, 24.901], [6.746, 8.186, 20.778], [1.546, 4.41, 19.774], [4.78, 1.18, 20.599], [2.536, 8.229, 18.766], [8.341, 9.6, 20.836], [2.895, 6.423, 21.136], [5.183, 8.07, 19.559], [4.283, 4.588, 22.892], [5.673, 9.898, 21.322], [9.533, 4.594, 22.89], [3.029, 8.086, 24.477], [3.183, 10.271, 20.522], [0.533, 9.85, 21.198], [9.536, 8.086, 22.892], [0.083, 9.947, 16.038], [3.025, 1.086, 24.474], [6.804, 1.088, 23.088], [3.156, 4.46, 20.909], [0.443, 9.836, 23.372], [5.694, 6.338, 23.376], [3.444, 8.192, 20.523], [9.852, 8.23, 20.439], [9.53, 1.092, 22.889], [1.558, 4.588, 23.087], [9.569, 9.84, 24.84], [9.567, 2.84, 24.841], [6.156, 6.267, 21.323], [9.571, 6.338, 24.847], [4.811, 1.543, 18.676], [8.168, 7.198, 19.8], [1.219, 9.557, 17.561], [10.145, 4.528, 20.536], [6.808, 4.589, 23.086], [9.985, 1.24, 19.399], [0.322, 2.657, 21.311], [4.55, 4.722, 19.571], [4.279, 1.087, 22.891], [7.13, 6.337, 24.904], [4.32, 9.839, 24.849], [3.009, 2.35, 20.806], [8.709, 1.249, 20.819], [8.275, 1.088, 24.473], [7.795, 6.648, 13.965], [4.32, 6.335, 24.845], [8.279, 8.087, 24.475], [1.563, 8.087, 23.085], [3.026, 4.585, 24.475], [7.127, 2.84, 24.902], [6.81, 8.086, 23.087], [5.69, 2.839, 23.375], [7.129, 9.836, 24.902], [1.474, 1.045, 20.378], [0.442, 3.344, 14.986], [5.691, 9.836, 23.376], [6.789, 4.034, 18.546], [0.056, 6.424, 21.189], [0.44, 2.838, 23.372], [8.331, 3.463, 20.803], [8.277, 4.588, 24.475], [1.554, 1.087, 23.085], [4.79, 4.378, 17.536], [0.442, 6.339, 23.376], [7.031, 1.349, 19.816], [6.819, 1.978, 17.832], [4.285, 8.093, 22.894], [4.317, 2.837, 24.844], [2.938, 4.364, 16.862], [10.382, 2.989, 9.356], [2.307, 9.883, 12.294], [3.164, 3.266, 14.715], [5.311, 4.696, 13.873], [1.443, 6.045, 17.894], [3.562, 8.536, 13.806], [7.585, 0.128, 14.699], [7.94, 6.227, 17.512], [9.572, 8.121, 14.827], [5.571, 5.958, 16.818], [9.766, 1.182, 14.678], [6.962, 2.657, 14.482], [9.752, 4.855, 18.642], [5.526, 2.839, 16.398], [1.002, 5.77, 11.3], [1.736, 0.767, 18.379], [6.179, 2.635, 9.37], [2.806, 9.332, 16.267], [0.075, 2.82, 17.523], [5.483, 7.058, 14.722], [4.516, 9.766, 17.916], [8.901, 7.046, 11.597], [6.751, 0.033, 17.275]]}, "structure_after_r2SCAN": {"cell_angstrom": [10.5, 10.5, 30.0], "elements": "O Si O Si O O O Si Si Si Si O O O O O O O Si O O O O O O O O Si Si O O O Si Si Si Si O O O O O Si O Si Si O O Si O O O Si Si Si O O Si O O O O O O O O O O Si Si O O Si O O O O Hf O Hf O Hf O O O O O O O Hf O O O O Hf O Hf Hf Hf Hf Hf O O O O O O O O Hf Hf O O O O O O O O Hf Hf O O Hf O Hf O O Hf O Hf O Hf O O Hf O Hf O Hf Hf O Hf O O O Sr Sr Sr O Sr O O Sr Sr O Sr Sr O O Sr O O O Sr Sr Sr O O", "tags": "111000110111011110001100110111010010110011110001111000000001000001000001122112111111121221121221221122221211112111222112122222222112112122121122111111111111111111111111", "positions_angstrom": [[5.315, 3.626, 11.748], [3.82, 10.4, 14.791], [6.558, 1.324, 11.596], [8.991, 2.382, 6.198], [5.299, 9.043, 7.097], [9.316, 6.219, 5.112], [5.382, 10.371, 15.342], [8.179, 0.954, 11.471], [4.609, 7.704, 7.68], [0.622, 5.424, 14.299], [5.511, 2.336, 10.802], [1.743, 0.784, 10.41], [9.418, 9.768, 7.46], [7.558, 9.03, 15.92], [6.877, 5.68, 9.45], [0.318, 6.561, 15.416], [4.307, 5.206, 9.349], [3.86, 3.095, 7.986], [1.38, 1.75, 6.557], [6.755, 5.609, 5.105], [7.428, 4.987, 12.37], [4.87, 7.666, 9.274], [10.026, 8.776, 5.111], [5.055, 3.831, 5.846], [5.323, 6.324, 11.458], [8.508, 1.292, 9.854], [8.08, 2.36, 7.552], [5.433, 6.232, 9.84], [8.461, 6.201, 12.796], [8.514, 3.15, 16.44], [10.437, 7.407, 7.31], [9.257, 1.829, 12.24], [5.292, 5.45, 5.778], [2.692, 6.386, 6.129], [2.878, 1.147, 9.368], [8.342, 5.941, 8.738], [1.967, 4.202, 9.591], [9.554, 5.294, 9.568], [0.071, 2.704, 6.471], [8.96, 0.892, 5.494], [1.899, 5.565, 13.311], [7.01, 10.528, 15.721], [9.869, 5.434, 13.116], [9.487, 8.664, 11.328], [9.948, 10.167, 5.962], [8.339, 5.241, 7.297], [8.464, 3.611, 5.279], [7.358, 1.649, 8.776], [8.371, 9.83, 11.534], [0.176, 8.756, 12.387], [3.302, 1.303, 14.169], [4.161, 2.634, 6.464], [5.199, 0.071, 7.612], [8.218, 5.172, 5.678], [0.951, 0.298, 5.959], [2.693, 2.35, 5.792], [10.4, 7.28, 5.679], [2.547, 5.174, 7.222], [3.906, 0.121, 8.591], [10.19, 8.651, 9.805], [8.208, 7.57, 8.579], [5.4, 6.366, 7.145], [3.919, 6.022, 5.095], [6.625, 0.3, 8.32], [1.715, 1.569, 8.121], [4.031, 1.828, 10.406], [4.995, 1.237, 6.486], [9.597, 8.398, 8.31], [3.162, 4.442, 8.55], [3.12, 7.67, 7.023], [1.366, 6.71, 5.278], [5.777, 5.06, 12.372], [5.701, 3.887, 21.197], [2.043, 10.778, 24.762], [2.044, 7.28, 24.766], [10.574, 9.185, 18.393], [6.718, 5.335, 20.365], [2.041, 3.777, 24.762], [6.904, 9.121, 20.636], [1.686, 5.343, 19.672], [4.928, 2.101, 20.506], [2.674, 9.144, 18.671], [8.505, 10.53, 20.712], [3.058, 7.353, 20.996], [5.345, 9.02, 19.403], [4.448, 5.53, 22.753], [5.805, 10.816, 21.185], [9.698, 5.536, 22.751], [3.194, 9.028, 24.338], [3.329, 11.204, 20.355], [0.677, 10.798, 21.044], [9.701, 9.028, 22.753], [0.335, 10.542, 15.723], [3.19, 2.028, 24.335], [6.969, 2.03, 22.949], [3.302, 5.382, 20.809], [0.608, 10.778, 23.233], [5.859, 7.28, 23.237], [3.622, 9.12, 20.408], [10.0, 9.155, 20.302], [9.694, 2.034, 22.75], [1.723, 5.53, 22.948], [9.734, 10.782, 24.701], [9.732, 3.782, 24.702], [6.311, 7.201, 21.173], [9.736, 7.28, 24.708], [4.969, 2.508, 18.577], [8.32, 8.14, 19.646], [1.379, 10.357, 17.388], [10.286, 5.459, 20.419], [6.973, 5.531, 22.947], [10.123, 2.186, 19.232], [0.46, 3.565, 21.16], [4.693, 5.605, 19.459], [4.444, 2.029, 22.752], [7.295, 7.279, 24.765], [4.485, 10.781, 24.71], [3.142, 3.271, 20.659], [8.9, 2.173, 20.705], [8.44, 2.03, 24.334], [7.89, 7.026, 14.011], [4.485, 7.277, 24.706], [8.444, 9.029, 24.336], [1.728, 9.029, 22.946], [3.19, 5.527, 24.336], [7.292, 3.782, 24.763], [6.975, 9.028, 22.948], [5.855, 3.781, 23.236], [7.294, 10.778, 24.763], [1.625, 1.957, 20.2], [0.695, 3.925, 14.951], [5.856, 10.778, 23.237], [6.925, 4.859, 18.428], [0.204, 7.363, 21.049], [0.605, 3.78, 23.233], [8.473, 4.387, 20.678], [8.442, 5.53, 24.336], [1.719, 2.029, 22.946], [4.87, 5.078, 17.464], [0.607, 7.281, 23.237], [7.198, 2.226, 19.72], [7.003, 2.804, 17.763], [4.45, 9.035, 22.755], [4.482, 3.779, 24.705], [3.005, 5.056, 16.836], [10.523, 2.814, 9.828], [2.021, 10.336, 12.518], [3.254, 3.822, 14.701], [5.242, 5.147, 13.85], [1.633, 6.914, 17.798], [3.713, 9.199, 13.726], [7.725, 0.863, 14.552], [7.963, 7.021, 17.443], [9.674, 8.645, 14.755], [5.606, 6.665, 16.689], [9.898, 1.89, 14.673], [7.019, 3.279, 14.481], [9.874, 5.79, 18.532], [5.654, 3.563, 16.319], [0.965, 6.054, 11.118], [1.861, 1.593, 18.176], [6.312, 2.689, 9.423], [3.001, 10.033, 16.165], [0.261, 3.786, 17.409], [5.558, 7.666, 14.586], [4.618, 10.731, 17.8], [8.777, 7.199, 11.511], [6.914, 0.849, 17.124]]}, "run_times": ["melt and quench of 2 cells with the learned potential PET-MAD, 64 runs (168 atoms): 3,206 to 5,577 s each on 4 vCPUs (AMD EPYC, Intel Xeon).", "r²SCAN relaxation, 128 runs (168 atoms): 98 to 1,326 s each on 16 vCPUs (AMD EPYC, Intel Xeon).", "HSE06 single point, 4 runs (168 atoms): 426 to 1,154 s each on 16 vCPUs (AMD EPYC, Intel Xeon)."]}